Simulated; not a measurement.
{"material": "amorphous B₅₀Si₅₀ oxide", "nominal_atomic_percent": {"B": 18.18, "O": 63.64, "Si": 18.18}, "how_its_cells_were_made": "The learned potential PET-MAD-S 1.6 cooled 6 melts of about 99 atoms (starting temperature 4300 to 4500 K) at 120 K/ps, with its pressure corrected to DFT's, to 45% of their starting temperature, and then to 300 K in a few ps. VASP, in r²SCAN+rVV10 without spin, then relaxed each glass's atoms and volume at 0 K. Springs kept the hot anions from pairing. So fast a quench leaves more disorder than a real glass has, and the composition may really crystallise or unmix.", "caution": "Some of these results are doubtful; see the notes after them.", "cell": "Number 4 of 6. One cell's values scatter about the glass's.", "atoms_in_the_cell": {"B": 18, "O": 63, "Si": 18}, "structure": {"method": "A learned potential's quench, last relaxed in r²SCAN+rVV10 by our DFT code.", "cubic_cell_side_angstrom": 11.171, "positions_angstrom": {"B": [[11.05, 2.06, 2.83], [3.82, 3.29, 7.93], [8.28, 8.56, 4.96], [3.77, 2.93, 5.54], [6.34, 1.86, 0.24], [2.54, 0.69, 10.55], [7.72, 11.13, 7.77], [4.91, 11.14, 11.14], [11.11, 8.86, 7.65], [5.54, 10.36, 8.78], [9.87, 9.02, 3.07], [1.0, 5.61, 2.67], [8.71, 1.03, 0.12], [0.88, 5.09, 5.19], [5.69, 8.55, 0.65], [6.74, 4.97, 2.68], [2.09, 2.76, 9.34], [6.39, 1.47, 3.82]], "O": [[8.11, 1.19, 8.3], [9.43, 8.38, 10.81], [0.02, 9.17, 2.79], [6.55, 10.49, 7.84], [3.1, 7.97, 6.88], [3.57, 5.0, 3.11], [0.48, 5.26, 3.89], [8.51, 10.84, 0.03], [4.99, 7.4, 0.58], [7.6, 3.88, 9.25], [8.21, 7.78, 6.06], [8.93, 9.27, 2.1], [2.56, 9.1, 2.09], [6.23, 5.24, 1.45], [3.49, 11.11, 11.11], [3.71, 5.07, 0.54], [7.2, 9.24, 4.5], [0.39, 4.03, 5.9], [2.71, 3.74, 8.64], [7.57, 5.76, 7.49], [7.69, 1.87, 3.94], [9.05, 3.79, 5.11], [1.92, 8.18, 4.46], [9.92, 2.68, 2.87], [9.26, 6.0, 9.51], [10.16, 1.85, 6.52], [9.48, 8.59, 4.3], [5.71, 2.86, 10.74], [5.49, 2.24, 3.14], [7.71, 1.91, 0.38], [5.67, 10.95, 9.97], [1.22, 0.42, 10.79], [7.94, 8.09, 8.64], [3.55, 2.53, 6.81], [3.66, 0.27, 2.68], [5.59, 0.88, 0.81], [9.66, 4.15, 7.67], [1.77, 5.91, 5.82], [6.13, 5.4, 3.83], [10.61, 8.01, 8.51], [10.69, 0.58, 8.79], [5.98, 0.33, 4.43], [9.97, 1.55, 11.12], [3.3, 2.2, 4.48], [4.89, 9.26, 3.37], [7.91, 4.29, 2.75], [4.48, 9.55, 8.47], [7.01, 8.65, 0.44], [1.15, 6.89, 2.27], [4.95, 9.71, 0.94], [3.31, 2.74, 1.8], [0.44, 9.62, 6.85], [2.91, 1.72, 9.71], [5.74, 7.6, 7.22], [5.11, 3.56, 8.28], [0.76, 2.75, 9.68], [0.94, 1.45, 2.78], [1.4, 4.6, 1.82], [4.86, 9.67, 5.88], [4.12, 6.72, 4.91], [5.67, 5.43, 10.07], [8.84, 10.64, 7.06], [4.46, 4.12, 5.39]], "Si": [[3.88, 1.82, 3.01], [8.48, 9.33, 0.57], [3.92, 9.92, 2.26], [10.11, 3.46, 6.3], [4.54, 8.68, 7.1], [4.59, 5.3, 4.31], [9.29, 7.62, 9.41], [9.62, 0.82, 7.62], [5.15, 5.79, 0.38], [1.4, 8.36, 2.94], [8.6, 3.18, 3.69], [6.02, 3.92, 9.57], [2.69, 7.22, 5.5], [0.05, 1.33, 10.13], [2.99, 4.31, 1.77], [8.53, 4.94, 8.5], [7.31, 7.35, 7.33], [5.75, 9.91, 4.57]]}}, "density": {"method": "The volume that VASP's r²SCAN+rVV10 gave after the learned potential's quench.", "known_error": "It was 4% from the measured density (root mean square) in 45 oxide glasses and dense films.", "g_per_cm3": 2.03}, "thermal_conductivity": {"method": "Calculated by the harmonic theory of Allen and Feldman, in r²SCAN+rVV10 without spin, by our plane-wave PAW DFT code. That relaxed the cell's atoms again at its volume, to 0.003 eV/Å, and found its force constants by perturbation theory, at 500 eV and Γ. They were interpolated to 4×4×4 wavevectors, with the long-ranged forces of the Born charges. A mode's diffusivity sums its couplings to the others by the heat flux, and we gave that sum's delta function a Gaussian's standard deviation of 1.7 meV, which is four spacings of the lower half of the modes. The modes have Bose–Einstein statistics, and the structure is frozen at every temperature. Anharmonicity, the long free paths of sound waves, any electrons' heat and a film's interfaces are left out.", "known_error": "It usually reads low, and it failed its check on films. For about 55 bulk oxide glasses at room temperature, it gave a median 0.8 of the measured value, and 0.65 to 1.1 for eight in ten. About a quarter of those were measured as diffusivities, which we multiplied by our own heat capacities. For 19 oxide and nitride films the median was 0.8 too, but that range was 0.5 to 1.6, and it predicted the changes between one laboratory's films no better than assuming none. In–Zn and In–Ga–Zn oxides read 0.45 to 0.75, and no oxide of Hf or Zr could be checked. Other temperatures are nearly unchecked, and the cold values can be much lower still, as Si₃N₄'s was at 100 K.", "at_300_k_w_per_m_k": 0.655, "along_x_y_and_z_at_300_k_w_per_m_k": [0.703, 0.663, 0.599], "by_temperature_w_per_m_k": {"100 K": 0.33, "150 K": 0.448, "200 K": 0.536, "250 K": 0.603, "300 K": 0.655, "400 K": 0.732, "500 K": 0.784, "600 K": 0.82}}, "dielectric_response": {"method": "Perturbation theory in r²SCAN+rVV10 by our DFT code, on a shifted 2×2×2 mesh, with the ions' part from the harmonic modes at Γ. One soft mode can dominate that part in a cell.", "known_error": "These weren't themselves checked against measurements. In 356 oxide cells both constants were a median 2% above those of a method in VASP, whose static constant erred by about 25% against measured oxides. That one was 1.6 to 1.8 times too high for five of nine films with much La or Zr, and only 0.4 to 0.6 of the four highest measured constants, those of Nb₂O₅, SrTa₂O₆, LaLuO₃ and a bismuth borate.", "electronic_dielectric_constant": 2.13, "static_dielectric_constant": 3.77, "mean_born_charges_e": {"B": 2.15, "O": -1.54, "Si": 3.24}}, "notes_on_the_results": {"caution": ["In this cell, as last relaxed in r²SCAN+rVV10 by our DFT code, boron has only two neighbours within 2 Å at 2 of 18 sites. The learned potential's fast quench often leaves such atoms, which a real glass needn't have. In r²SCAN+rVV10, cells with them typically have a harmonic mode at 1,800 to 2,100 cm⁻¹, which cells without them lack."]}, "run_times": ["r²SCAN+rVV10 relaxation, perturbation theory with a field and Allen–Feldman sums in our DFT code (99 atoms): 385 s on 16 vCPUs (AMD EPYC)."]}